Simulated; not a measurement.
{"formula": "HfRh", "space_group": "Pm-3m", "property": "sound speeds, the Debye temperature, and rough estimates of the thermal conductivity", "method": {"name": "Christoffel's equation for sound, starting from the crystal as relaxed in optB88-vdW", "program": "VASP 6.6.1", "run_in": "optB88-vdW", "by_quantity": ["Debye temperature, longitudinal speed of sound, transverse speed of sound: optB88-vdW, from the elastic constants"], "in_general": "The elastic constants, from strained cells in the ground state's own method, give the speeds and the Debye temperature. Cahill's model gives the conductivity of a glass, and Slack's formula a rough one for the crystal, with no scattering calculated and the anharmonicity guessed from Poisson's ratio. In our test on 51 measured crystals, with r²SCAN's elastic constants, Slack's was typically off by a factor of 2.6, either way. The ground state's own program gives the stresses. Our own scripts fit the elastic constants to them, and apply the published formulas."}, "structure": {"cell": {"a": 3.261}, "sites": [["Hf", "1a", 0, 0, 0], ["Rh", "1b", 0.5, 0.5, 0.5]], "relaxed_in": "optB88-vdW", "starting_structure": "a measured one from the Crystallography Open Database"}, "values": {"longitudinal_sound_speed_of_a_polycrystal_in_km/s": 4.01, "shear_sound_speed_of_a_polycrystal_in_km/s": 1.34, "Debye_mean_of_the_sound_speeds_in_km/s": 1.45, "highest_sound_speed_in_any_direction_in_km/s": 4.34, "lowest_sound_speed_in_any_direction_in_km/s": 0.71, "acoustic_impedance_of_a_polycrystal_in_MRayl": 54.1, "Debye_temperature_from_the_elastic_constants_in_K": 167, "least_lattice_thermal_conductivity_at_300_K_by_Cahill's_model_in_W/(m_K)": 0.52, "lattice_thermal_conductivity_at_300_K_by_Slack's_formula_in_W/(m_K)": null}, "notes_on_the_results": {"notes": ["Sound, from the elastic constants by VASP's optB88-vdW: in a polycrystal 4.01 km/s lengthwise and 1.34 in shear, from a bulk modulus of 185 GPa, a shear modulus of 24.1 GPa and a density of 13.47 g/cm³. Its acoustic impedance is 54.1 MRayl.", "The three waves' speeds in km/s are 3.80, 1.96 and 1.96 along a. Over all directions they range from 0.71 to 4.34.", "Debye temperature: 167 K, from a mean speed of 1.45 km/s, which is over the single crystal's directions and weights the slowest waves most.", "Cahill's model gives 0.52 W/(m K) at 300 K for the conductivity that its lattice would have as a glass, which is roughly the least that it could have.", "In optB88-vdW it is a metal, whose electrons carry and scatter heat, so Slack's estimate is left out."]}, "run_times": {"this_calculation": ["The learned potential PET-OMat, finite-difference Hessian to precondition DFT's relaxation, 2 runs (2 atoms): 1 s each on 4 vCPUs (AMD EPYC).", "VASP, optB88-vdW relaxation in a fixed cell for the elastic constants, 2 runs (2 atoms, 25×25×25 k-mesh, 1 step): 3.7 to 6.3 min each on 16 vCPUs.", "Together these used 2.7 vCPU-hours."]}}